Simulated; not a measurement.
{"material": "amorphous Si₀.₉Mg₀.₁O₁.₉ on Si", "family": "amorphous insulators on silicon, germanium and other cubic channels", "design": {"channel": "Si", "host": "Si", "guest": "Mg", "share": 0.1, "nitrogen": 0}, "what": "one periodic stack of amorphous Si₀.₉Mg₀.₁O₁.₉ and Si(001), with two interfaces", "formula": "Mg4O100Si128", "method": "A stack is periodic, with two abrupt interfaces on Si(001), and has no native oxide, interlayer, hydrogen or fixed charge. The insulator has just enough extra anions to take the electrons of the faces' cut bonds. The insulator was melted and quenched between the faces by the learned potential PET-MAD, with every mass set to 25 u, under restraints that keep the channel whole, its back bonds free of anions, the anions apart and the film unpolarised. Then r²SCAN relaxed it for up to about eight steps at one k-point, with the channel's inner planes held, and lined up the two sides by the potentials at their atoms. The insulator's edges are medians over 6 cells of the glass alone, which PET-MAD quenched and r²SCAN relaxed. They are from PBE0 with 1/ε∞ of exact exchange, in one snapshot of PET-MAD's zero-point and 300 K vibrations. The channel's edges are HSE06's at r²SCAN's lattice, with the valence edge raised as spin–orbit coupling raises r²SCAN's. The code is our DFT code, but for the channel's lattice and spin–orbit shift and the glass's ε∞, which are VASP's.", "check_against_measurements": {"summary": "This method failed its check, against internal photoemission from one group on 12 channels and photoemission from seven groups on silicon. Between channels, a change in the insulator's conduction edge over the channel's valence edge was 0.68 eV off (root mean square), where 0.5 was allowed and predicting no change gives 0.70. A change of insulator was 0.69 eV off for electrons, against 0.64, and 0.87 for holes, against 0.92. Without silica, both were about twice as far off as predicting no change. Against internal photoemission, the conduction edges of insulators other than silica lay 0.5 eV too low on silicon, on average, and 0.5 eV too high on germanium. Barriers for holes were 0.7 eV too high on average, and Al₂O₃'s and HfO₂'s on silicon 0.9 to 2.3 eV too high. Nine of the alloy channels weren't compared, SiGe among them. The channel's gap, which the barrier for electrons subtracts, is unchecked, as are the density, the permittivity and the bonds.", "properties": {}}, "caveats": ["The potential feels no long-range field, and it sets where the ions near the interface end up, and so the interface's dipole. Melting eight pairs again in r²SCAN moved their mean barriers by up to 0.7 eV, and the standard errors leave that out.", "A stack has a gap if r²SCAN gives it over 0.3 eV at its one k-point. The others are averaged in, and the mean is unsound if they are the majority.", "By our own rule, a cell is partly crystallised if its cations' strongest Bragg peak is over half a perfect crystal's. Glassy ones have 0.15 to 0.4 of it, and some lie between.", "The hybrid's gaps of these glasses can miss those of real films by about 2 eV either way. Silica's is 9.9 eV against a measured 8.9 (Afanas'ev and Stesmans, 2000)."], "against_photoemission": "This very pair wasn't compared. In the check's SiO₂ on Si, the insulator's conduction edge over the channel's valence edge is 0.11 eV below the median of 3 series of measurements (whose values span 0.2 eV), and the barrier for holes is 1.13 eV above the median of 5 series of measurements (whose values span 0.5 eV). This design may miss by another amount.", "this_stack": {"electron_barrier_ev": 2.284, "hole_barrier_ev": 5.462, "r2scan_gap_at_one_k_point_ev": 0.033}, "mean_of_all_stacks": {"electron_barrier_ev": 2.209, "hole_barrier_ev": 5.541, "percent_with_a_gap": 90.0}, "partly_crystallised": false, "strongest_bragg_peak_of_the_cations": 0.191, "mean_atom_of_the_channel_faces": {"bonds_to_insulator_anions": 2.062, "bonds_to_insulator_cations": 0.0, "bonds_along_the_face": 0.0, "share_with_under_four_bonds": 0.062}, "largest_force_left_ev_angstrom": 0.067, "quench_ps": 13.8, "structure_from_learned_potential": {"lattice_angstrom": [[10.88, 0.0, 0.0], [0.0, 10.88, 0.0], [0.0, 0.0, 31.912]], "sites_fractional": [["Si", 0.9908, 0.9445, 0.4551], ["Si", 0.2693, 0.2795, 0.4282], ["Si", 0.0333, 0.5416, 0.4157], ["Si", 0.2621, 0.6862, 0.4485], ["Si", 0.5441, 0.0281, 0.4259], ["Si", 0.7612, 0.2236, 0.4212], ["Si", 0.4904, 0.4728, 0.4303], ["Si", 0.7723, 0.7691, 0.4268], ["Si", 0.1331, 0.3806, 0.3825], ["Si", 0.3781, 0.1271, 0.3892], ["Si", 0.0634, 0.9453, 0.3847], ["Si", 0.3841, 0.625, 0.3894], ["Si", 0.6376, 0.3716, 0.3865], ["Si", 0.8995, 0.1084, 0.3764], ["Si", 0.6365, 0.8805, 0.3837], ["Si", 0.8713, 0.6317, 0.3819], ["Si", 0.0055, 0.2567, 0.3393], ["Si", 0.2464, 0.007, 0.3456], ["Si", 0.0015, 0.7641, 0.3431], ["Si", 0.258, 0.5094, 0.3415], ["Si", 0.5016, 0.2516, 0.3431], ["Si", 0.7531, 0.0016, 0.338], ["Si", 0.5027, 0.7528, 0.3439], ["Si", 0.7495, 0.4996, 0.3413], ["Si", 0.125, 0.125, 0.2983], ["Si", 0.375, 0.375, 0.2983], ["Si", 0.125, 0.625, 0.2983], ["Si", 0.375, 0.875, 0.2983], ["Si", 0.625, 0.125, 0.2983], ["Si", 0.875, 0.375, 0.2983], ["Si", 0.625, 0.625, 0.2983], ["Si", 0.875, 0.875, 0.2983], ["Si", 0.0, 0.0, 0.2557], ["Si", 0.25, 0.25, 0.2557], ["Si", 0.0, 0.5, 0.2557], ["Si", 0.25, 0.75, 0.2557], ["Si", 0.5, 0.0, 0.2557], ["Si", 0.75, 0.25, 0.2557], ["Si", 0.5, 0.5, 0.2557], ["Si", 0.75, 0.75, 0.2557], ["Si", 0.125, 0.375, 0.2131], ["Si", 0.375, 0.125, 0.2131], ["Si", 0.125, 0.875, 0.2131], ["Si", 0.375, 0.625, 0.2131], ["Si", 0.625, 0.375, 0.2131], ["Si", 0.875, 0.125, 0.2131], ["Si", 0.625, 0.875, 0.2131], ["Si", 0.875, 0.625, 0.2131], ["Si", 0.0, 0.25, 0.1705], ["Si", 0.25, 0.0, 0.1705], ["Si", 0.0, 0.75, 0.1705], ["Si", 0.25, 0.5, 0.1705], ["Si", 0.5, 0.25, 0.1705], ["Si", 0.75, 0.0, 0.1705], ["Si", 0.5, 0.75, 0.1705], ["Si", 0.75, 0.5, 0.1705], ["Si", 0.125, 0.125, 0.1278], ["Si", 0.375, 0.375, 0.1278], ["Si", 0.125, 0.625, 0.1278], ["Si", 0.375, 0.875, 0.1278], ["Si", 0.625, 0.125, 0.1278], ["Si", 0.875, 0.375, 0.1278], ["Si", 0.625, 0.625, 0.1278], ["Si", 0.875, 0.875, 0.1278], ["Si", 0.0055, 0.9947, 0.0846], ["Si", 0.2442, 0.2524, 0.0851], ["Si", 0.9977, 0.5032, 0.0838], ["Si", 0.2466, 0.753, 0.0834], ["Si", 0.4957, 0.0017, 0.0831], ["Si", 0.7471, 0.25, 0.0852], ["Si", 0.5051, 0.4954, 0.0876], ["Si", 0.7473, 0.7511, 0.0856], ["Si", 0.1182, 0.3753, 0.0411], ["Si", 0.3631, 0.1267, 0.0408], ["Si", 0.1236, 0.8728, 0.0355], ["Si", 0.3752, 0.6155, 0.0483], ["Si", 0.6214, 0.3724, 0.0417], ["Si", 0.8725, 0.1197, 0.0463], ["Si", 0.6184, 0.8683, 0.0419], ["Si", 0.8695, 0.6283, 0.0413], ["Si", 0.9967, 0.2345, 0.0016], ["Si", 0.2148, 0.0372, 0.9936], ["Si", 0.9678, 0.767, 0.9946], ["Si", 0.2691, 0.4848, 0.0034], ["Si", 0.4682, 0.2738, 0.0009], ["Si", 0.769, 0.9765, 0.0047], ["Si", 0.508, 0.7158, 0.0033], ["Si", 0.7228, 0.5218, 0.0008], ["O", 0.7762, 0.1477, 0.5343], ["Si", 0.5133, 0.2312, 0.6319], ["Si", 0.6955, 0.4265, 0.6632], ["Si", 0.2419, 0.311, 0.7896], ["O", 0.0407, 0.7951, 0.7626], ["O", 0.7791, 0.1553, 0.8315], ["O", 0.1248, 0.6052, 0.8067], ["O", 0.4992, 0.0403, 0.8197], ["Si", 0.4916, 0.5984, 0.8137], ["Si", 0.9788, 0.5362, 0.5329], ["O", 0.8978, 0.6163, 0.5004], ["O", 0.7845, 0.8089, 0.5388], ["O", 0.9955, 0.2004, 0.6968], ["O", 0.0833, 0.9373, 0.4952], ["O", 0.0012, 0.7184, 0.9471], ["Si", 0.4278, 0.5758, 0.5135], ["O", 0.864, 0.9257, 0.7243], ["O", 0.8794, 0.7498, 0.6115], ["O", 0.216, 0.579, 0.971], ["O", 0.2686, 0.9848, 0.6258], ["O", 0.2209, 0.306, 0.5525], ["O", 0.5235, 0.2087, 0.9588], ["O", 0.6346, 0.1633, 0.6029], ["O", 0.1631, 0.4676, 0.6949], ["O", 0.487, 0.7151, 0.7], ["O", 0.6564, 0.3517, 0.5521], ["Si", 0.6834, 0.7624, 0.861], ["O", 0.1694, 0.2243, 0.9109], ["O", 0.3421, 0.8183, 0.8896], ["Mg", 0.9381, 0.8647, 0.9047], ["O", 0.0868, 0.0139, 0.7378], ["O", 0.3633, 0.5688, 0.8342], ["Si", 0.2486, 0.1085, 0.9016], ["O", 0.3975, 0.5044, 0.6995], ["Si", 0.7614, 0.0936, 0.6286], ["O", 0.4171, 0.2971, 0.6019], ["Si", 0.6886, 0.2093, 0.866], ["O", 0.3861, 0.1483, 0.884], ["O", 0.4787, 0.6997, 0.536], ["O", 0.7036, 0.0544, 0.968], ["O", 0.6721, 0.0316, 0.7599], ["O", 0.1258, 0.7957, 0.6198], ["O", 0.4885, 0.9721, 0.9409], ["O", 0.0467, 0.6344, 0.5632], ["O", 0.0748, 0.4492, 0.5086], ["O", 0.1042, 0.8016, 0.883], ["Si", 0.7668, 0.8243, 0.5891], ["Si", 0.4624, 0.8395, 0.9204], ["O", 0.5221, 0.5238, 0.4782], ["O", 0.6174, 0.6223, 0.9879], ["O", 0.0354, 0.5888, 0.6426], ["Si", 0.449, 0.17, 0.8388], ["O", 0.0136, 0.1975, 0.8343], ["O", 0.9197, 0.2816, 0.9606], ["O", 0.8836, 0.4511, 0.5605], ["O", 0.0402, 0.3514, 0.6358], ["Mg", 0.969, 0.6123, 0.8924], ["O", 0.9072, 0.0597, 0.4708], ["Si", 0.4964, 0.7941, 0.5744], ["O", 0.231, 0.8571, 0.5513], ["O", 0.9316, 0.9844, 0.8017], ["O", 0.4532, 0.1195, 0.6562], ["O", 0.605, 0.6401, 0.8403], ["Si", 0.2199, 0.8655, 0.8603], ["Si", 0.2259, 0.9133, 0.5046], ["O", 0.1195, 0.6463, 0.4383], ["Si", 0.5916, 0.9536, 0.7942], ["Si", 0.0196, 0.6967, 0.6085], ["Si", 0.1619, 0.7262, 0.7794], ["Si", 0.6488, 0.2053, 0.5495], ["Mg", 0.0664, 0.3113, 0.8744], ["O", 0.8874, 0.8378, 0.4506], ["O", 0.2392, 0.8153, 0.8118], ["O", 0.0043, 0.2247, 0.5226], ["Mg", 0.1882, 0.6899, 0.9278], ["O", 0.4957, 0.933, 0.555], ["O", 0.7457, 0.3041, 0.8998], ["O", 0.1493, 0.2416, 0.7588], ["O", 0.3972, 0.4785, 0.5506], ["O", 0.7795, 0.4761, 0.9562], ["O", 0.5202, 0.9699, 0.4728], ["Si", 0.7673, 0.6836, 0.5109], ["O", 0.736, 0.0891, 0.6783], ["O", 0.2355, 0.1343, 0.6903], ["O", 0.6747, 0.867, 0.8246], ["O", 0.2546, 0.0192, 0.9445], ["O", 0.5258, 0.1551, 0.5282], ["O", 0.3703, 0.3809, 0.9868], ["Si", 0.9333, 0.2772, 0.6593], ["Si", 0.1233, 0.4698, 0.6461], ["Si", 0.2107, 0.5326, 0.8402], ["O", 0.7085, 0.4879, 0.6173], ["O", 0.6336, 0.0958, 0.893], ["O", 0.1601, 0.563, 0.8851], ["Si", 0.8819, 0.1785, 0.4987], ["O", 0.8246, 0.2771, 0.4656], ["O", 0.3163, 0.0333, 0.5081], ["Si", 0.2685, 0.5205, 0.725], ["O", 0.5208, 0.574, 0.7664], ["O", 0.1903, 0.3844, 0.8319], ["O", 0.3525, 0.2254, 0.8048], ["O", 0.6267, 0.7793, 0.5996], ["Si", 0.737, 0.4686, 0.5679], ["O", 0.2411, 0.4653, 0.6148], ["O", 0.2732, 0.8262, 0.4666], ["O", 0.6981, 0.7102, 0.4674], ["O", 0.8717, 0.1898, 0.6231], ["O", 0.5073, 0.8579, 0.766], ["O", 0.0975, 0.1288, 0.9908], ["O", 0.5889, 0.3212, 0.6618], ["O", 0.6496, 0.1318, 0.4364], ["O", 0.8199, 0.7307, 0.877], ["Si", 0.9173, 0.0903, 0.8396], ["O", 0.3006, 0.6038, 0.4892], ["Si", 0.3164, 0.3883, 0.5793], ["O", 0.8251, 0.367, 0.6775], ["Si", 0.848, 0.3722, 0.9281], ["O", 0.2898, 0.4316, 0.7646], ["Si", 0.3303, 0.0408, 0.6679], ["O", 0.382, 0.3717, 0.4406], ["O", 0.3818, 0.7813, 0.6074], ["O", 0.2453, 0.6623, 0.7417], ["Si", 0.9781, 0.9318, 0.7582], ["Si", 0.1252, 0.3079, 0.5134], ["O", 0.9109, 0.0197, 0.8833], ["O", 0.4309, 0.7534, 0.9606], ["O", 0.631, 0.8925, 0.6958], ["O", 0.8689, 0.8806, 0.9816], ["Si", 0.1167, 0.1492, 0.721], ["Si", 0.2512, 0.8549, 0.6012], ["O", 0.2106, 0.0117, 0.8636], ["Si", 0.5846, 0.0851, 0.9398], ["O", 0.695, 0.5869, 0.5415], ["Si", 0.5171, 0.5788, 0.7142], ["O", 0.5896, 0.7978, 0.8985], ["O", 0.5641, 0.2662, 0.8436], ["O", 0.9453, 0.4363, 0.8971], ["O", 0.3819, 0.9342, 0.6989], ["Si", 0.464, 0.022, 0.5156], ["O", 0.1911, 0.2574, 0.4717], ["O", 0.6457, 0.5255, 0.6973], ["Si", 0.4984, 0.8546, 0.7149], ["Si", 0.7309, 0.9857, 0.7158], ["O", 0.779, 0.9661, 0.6051]]}, "structure_after_r2scan": {"lattice_angstrom": [[10.88, 0.0, 0.0], [0.0, 10.88, 0.0], [0.0, 0.0, 31.912]], "sites_fractional": [["Si", 0.9972, 0.932, 0.4535], ["Si", 0.2695, 0.2741, 0.4258], ["Si", 0.0256, 0.5211, 0.4236], ["Si", 0.2637, 0.6722, 0.4478], ["Si", 0.5467, 0.0205, 0.4251], ["Si", 0.7625, 0.2166, 0.4212], ["Si", 0.4916, 0.4644, 0.4285], ["Si", 0.7797, 0.7551, 0.4262], ["Si", 0.1327, 0.3799, 0.3819], ["Si", 0.3796, 0.1204, 0.3888], ["Si", 0.0641, 0.9394, 0.3833], ["Si", 0.3854, 0.6186, 0.3882], ["Si", 0.6416, 0.3677, 0.3855], ["Si", 0.9009, 0.1069, 0.3763], ["Si", 0.6415, 0.8727, 0.3841], ["Si", 0.882, 0.6209, 0.3819], ["Si", 0.0065, 0.2563, 0.3391], ["Si", 0.2462, 0.0037, 0.3449], ["Si", 0.9997, 0.7605, 0.3425], ["Si", 0.2571, 0.5052, 0.3409], ["Si", 0.5014, 0.2491, 0.3429], ["Si", 0.7527, 0.0002, 0.3382], ["Si", 0.5031, 0.751, 0.3436], ["Si", 0.7514, 0.5002, 0.3408], ["Si", 0.125, 0.125, 0.2983], ["Si", 0.375, 0.375, 0.2983], ["Si", 0.125, 0.625, 0.2983], ["Si", 0.375, 0.875, 0.2983], ["Si", 0.625, 0.125, 0.2983], ["Si", 0.875, 0.375, 0.2983], ["Si", 0.625, 0.625, 0.2983], ["Si", 0.875, 0.875, 0.2983], ["Si", 0.0, 0.0, 0.2557], ["Si", 0.25, 0.25, 0.2557], ["Si", 0.0, 0.5, 0.2557], ["Si", 0.25, 0.75, 0.2557], ["Si", 0.5, 0.0, 0.2557], ["Si", 0.75, 0.25, 0.2557], ["Si", 0.5, 0.5, 0.2557], ["Si", 0.75, 0.75, 0.2557], ["Si", 0.125, 0.375, 0.2131], ["Si", 0.375, 0.125, 0.2131], ["Si", 0.125, 0.875, 0.2131], ["Si", 0.375, 0.625, 0.2131], ["Si", 0.625, 0.375, 0.2131], ["Si", 0.875, 0.125, 0.2131], ["Si", 0.625, 0.875, 0.2131], ["Si", 0.875, 0.625, 0.2131], ["Si", 0.0, 0.25, 0.1705], ["Si", 0.25, 0.0, 0.1705], ["Si", 0.0, 0.75, 0.1705], ["Si", 0.25, 0.5, 0.1705], ["Si", 0.5, 0.25, 0.1705], ["Si", 0.75, 0.0, 0.1705], ["Si", 0.5, 0.75, 0.1705], ["Si", 0.75, 0.5, 0.1705], ["Si", 0.125, 0.125, 0.1278], ["Si", 0.375, 0.375, 0.1278], ["Si", 0.125, 0.625, 0.1278], ["Si", 0.375, 0.875, 0.1278], ["Si", 0.625, 0.125, 0.1278], ["Si", 0.875, 0.375, 0.1278], ["Si", 0.625, 0.625, 0.1278], ["Si", 0.875, 0.875, 0.1278], ["Si", 0.0083, 0.9917, 0.0848], ["Si", 0.2467, 0.249, 0.085], ["Si", 1.0, 0.4998, 0.0838], ["Si", 0.2494, 0.7501, 0.0833], ["Si", 0.4976, 0.999, 0.0829], ["Si", 0.7493, 0.2477, 0.0854], ["Si", 0.507, 0.4937, 0.0872], ["Si", 0.7489, 0.7484, 0.0852], ["Si", 0.1197, 0.3699, 0.0413], ["Si", 0.3654, 0.1227, 0.0402], ["Si", 0.1261, 0.8679, 0.0348], ["Si", 0.3758, 0.6116, 0.0473], ["Si", 0.6232, 0.3681, 0.0412], ["Si", 0.8738, 0.1146, 0.0471], ["Si", 0.6181, 0.8638, 0.0411], ["Si", 0.8714, 0.6233, 0.0409], ["Si", 0.0004, 0.2259, 0.0028], ["Si", 0.2175, 0.0315, 0.9934], ["Si", 0.9685, 0.7626, 0.9946], ["Si", 0.2712, 0.4765, 0.0035], ["Si", 0.4704, 0.2694, 0.0003], ["Si", 0.7715, 0.9719, 0.0053], ["Si", 0.5104, 0.7089, 0.0021], ["Si", 0.7249, 0.5169, 0.0005], ["O", 0.7846, 0.1288, 0.5339], ["Si", 0.5224, 0.2136, 0.6319], ["Si", 0.7042, 0.4087, 0.6642], ["Si", 0.2471, 0.2997, 0.7908], ["O", 0.0476, 0.7794, 0.7626], ["O", 0.7864, 0.1435, 0.8323], ["O", 0.1354, 0.5936, 0.8067], ["O", 0.5064, 0.0317, 0.8192], ["Si", 0.4898, 0.6097, 0.8149], ["Si", 0.9876, 0.5217, 0.5344], ["O", 0.9064, 0.601, 0.5017], ["O", 0.7916, 0.7913, 0.5396], ["O", 0.0071, 0.182, 0.6967], ["O", 0.091, 0.9246, 0.4935], ["O", 0.002, 0.7134, 0.9467], ["Si", 0.4321, 0.5585, 0.5123], ["O", 0.8732, 0.9103, 0.7245], ["O", 0.8862, 0.7328, 0.6127], ["O", 0.2131, 0.566, 0.9704], ["O", 0.2767, 0.9686, 0.6249], ["O", 0.2326, 0.2796, 0.5519], ["O", 0.5271, 0.2035, 0.9584], ["O", 0.6449, 0.1451, 0.6032], ["O", 0.1774, 0.4531, 0.6936], ["O", 0.5056, 0.6956, 0.7032], ["O", 0.6673, 0.3336, 0.5529], ["Si", 0.691, 0.7493, 0.8616], ["O", 0.1781, 0.2159, 0.9095], ["O", 0.3671, 0.8208, 0.8844], ["Mg", 0.9527, 0.8521, 0.9022], ["O", 0.0959, 0.997, 0.7384], ["O", 0.3678, 0.5497, 0.8368], ["Si", 0.2566, 0.099, 0.9012], ["O", 0.4095, 0.49, 0.7011], ["Si", 0.771, 0.0754, 0.6293], ["O", 0.4284, 0.2801, 0.6013], ["Si", 0.6951, 0.1968, 0.8669], ["O", 0.3953, 0.1381, 0.8846], ["O", 0.4847, 0.6793, 0.5363], ["O", 0.7104, 0.0539, 0.9687], ["O", 0.6824, 0.0185, 0.7605], ["O", 0.1335, 0.779, 0.6207], ["O", 0.4967, 0.9641, 0.9426], ["O", 0.054, 0.6236, 0.5636], ["O", 0.0898, 0.4349, 0.5136], ["O", 0.1253, 0.7968, 0.8844], ["Si", 0.7734, 0.8057, 0.5899], ["Si", 0.4756, 0.8337, 0.9199], ["O", 0.5278, 0.5108, 0.4767], ["O", 0.6195, 0.6159, 0.9861], ["O", 0.0437, 0.5687, 0.6418], ["Si", 0.457, 0.1604, 0.8394], ["O", 0.0198, 0.1874, 0.833], ["O", 0.9219, 0.2718, 0.962], ["O", 0.8919, 0.4372, 0.562], ["O", 0.0516, 0.3317, 0.6357], ["Mg", 0.9646, 0.5953, 0.8954], ["O", 0.9152, 0.0491, 0.469], ["Si", 0.503, 0.7751, 0.5742], ["O", 0.2339, 0.8418, 0.5512], ["O", 0.9384, 0.9725, 0.8015], ["O", 0.4617, 0.1007, 0.6552], ["O", 0.6126, 0.6287, 0.8427], ["Si", 0.2373, 0.8595, 0.8595], ["Si", 0.2322, 0.8983, 0.5044], ["O", 0.1215, 0.6373, 0.4383], ["Si", 0.5991, 0.9428, 0.795], ["Si", 0.0269, 0.6803, 0.6095], ["Si", 0.1713, 0.7135, 0.7795], ["Si", 0.6586, 0.1875, 0.5499], ["Mg", 0.0696, 0.3002, 0.8746], ["O", 0.8931, 0.8257, 0.4508], ["O", 0.2464, 0.8074, 0.8106], ["O", 0.0108, 0.2106, 0.5218], ["Mg", 0.1868, 0.6791, 0.9284], ["O", 0.5041, 0.9128, 0.5537], ["O", 0.7486, 0.2913, 0.9013], ["O", 0.1609, 0.2254, 0.7587], ["O", 0.4029, 0.4566, 0.5481], ["O", 0.7844, 0.4699, 0.9561], ["O", 0.5251, 0.9593, 0.4719], ["Si", 0.7751, 0.6669, 0.5111], ["O", 0.7466, 0.0739, 0.6789], ["O", 0.2454, 0.1133, 0.6905], ["O", 0.6809, 0.8554, 0.8251], ["O", 0.2595, 0.01, 0.9442], ["O", 0.5344, 0.1374, 0.5293], ["O", 0.3732, 0.3757, 0.9853], ["Si", 0.9442, 0.2583, 0.6594], ["Si", 0.1339, 0.4513, 0.6454], ["Si", 0.2172, 0.5213, 0.8416], ["O", 0.7146, 0.4712, 0.6181], ["O", 0.6391, 0.0835, 0.8935], ["O", 0.1559, 0.5523, 0.8852], ["Si", 0.8881, 0.1651, 0.4979], ["O", 0.8248, 0.2646, 0.4665], ["O", 0.3231, 0.0178, 0.509], ["Si", 0.2788, 0.5075, 0.7253], ["O", 0.5311, 0.551, 0.77], ["O", 0.1914, 0.3734, 0.8321], ["O", 0.3596, 0.2166, 0.8059], ["O", 0.633, 0.7608, 0.5997], ["Si", 0.7449, 0.4529, 0.5689], ["O", 0.2491, 0.4459, 0.6129], ["O", 0.2819, 0.8115, 0.4668], ["O", 0.7073, 0.6956, 0.4675], ["O", 0.8832, 0.1693, 0.6232], ["O", 0.5134, 0.8521, 0.7658], ["O", 0.1007, 0.1234, 0.9888], ["O", 0.5989, 0.302, 0.6617], ["O", 0.649, 0.1269, 0.4363], ["O", 0.8307, 0.7189, 0.8757], ["Si", 0.925, 0.0792, 0.8394], ["O", 0.3053, 0.5885, 0.4882], ["Si", 0.3253, 0.3672, 0.578], ["O", 0.8353, 0.3482, 0.6765], ["Si", 0.85, 0.3606, 0.9295], ["O", 0.2928, 0.4184, 0.7647], ["Si", 0.3396, 0.021, 0.6674], ["O", 0.3834, 0.3641, 0.4393], ["O", 0.3874, 0.7637, 0.6066], ["O", 0.252, 0.6497, 0.7409], ["Si", 0.9864, 0.9161, 0.7588], ["Si", 0.1339, 0.2915, 0.5135], ["O", 0.9223, 0.009, 0.883], ["O", 0.4344, 0.7445, 0.9584], ["O", 0.6404, 0.879, 0.6959], ["O", 0.87, 0.8754, 0.9824], ["Si", 0.1277, 0.1317, 0.7217], ["Si", 0.2574, 0.838, 0.601], ["O", 0.2211, 0.0057, 0.8618], ["Si", 0.5901, 0.079, 0.9407], ["O", 0.7025, 0.5692, 0.5414], ["Si", 0.5301, 0.5587, 0.719], ["O", 0.6071, 0.7931, 0.9008], ["O", 0.5734, 0.254, 0.8434], ["O", 0.9465, 0.4203, 0.8973], ["O", 0.3921, 0.9104, 0.6962], ["Si", 0.4709, 0.0059, 0.5157], ["O", 0.1955, 0.247, 0.4703], ["O", 0.6561, 0.5035, 0.6993], ["Si", 0.5092, 0.8371, 0.7153], ["Si", 0.7398, 0.9708, 0.7168], ["O", 0.7854, 0.9481, 0.6055]]}, "definitions": "The barrier for holes is the channel's valence edge less the insulator's, and that for electrons is the insulator's conduction edge less the channel's. By our own rule, the glass's valence edge passes over one filled level for every 20 anions, which in oxides usually puts it 0.2 to 0.7 eV under the highest, and with nitrogen can put it further. Its conduction edge passes over up to as many empty levels that are spread over fewer than ten atoms.", "run_times": ["r²SCAN and HSE06 on the channel's crystal in our DFT code (8 atoms): 26 s on 16 vCPUs (Intel Xeon).", "melt, quench and vibrations of the glass with PET-MAD, 6 runs (116 atoms): 1,085 to 1,237 s each on 4 vCPUs (Intel Xeon).", "r²SCAN relaxation of the glass in our DFT code, 6 runs (116 atoms): 180 to 485 s each on 16 vCPUs (AMD EPYC, Intel Xeon).", "levels of the glass in our DFT code, once with HSE06 and twice with dielectric-dependent PBE0, 6 runs (116 atoms): 208 to 313 s each on 16 vCPUs (AMD EPYC).", "melt and quench of the insulator on the channel with PET-MAD, 10 runs (232 atoms): 788 to 1,539 s each on 16 vCPUs (AMD EPYC).", "r²SCAN relaxation of the stack in our DFT code, 10 runs (232 atoms): 114 to 284 s each on 16 vCPUs (AMD EPYC, Intel Xeon)."]}